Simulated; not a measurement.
{"formula": "V6W5Ge", "space_group": "Immm", "property": "Bader charges", "method": {"name": "r²SCAN, with Bader's analysis of the density", "program": "our DFT code", "known_error": "In our tests on over 100 crystals, our DFT code's and VASP's mean charges of an element differed by 0.01 e in the median, and by about 0.3 e at most, in perchlorates, where our DFT code's match a calculation with all the electrons."}, "notes": ["Sites are numbered by element in the order of the structure's list, and are given only where an element's atoms differ by 0.05 e or more.", "A Bader charge is not an oxidation state: in a salt it's usually smaller, and in an alloy it also counts how the atoms share the space.", "Our own script averages the atoms' charges, and gives any maximum of the density on a bond between two like atoms of a non-metal or metalloid to those atoms.", "Electrons between the atoms, as in an electride, count as an atom's unless the density has a maximum there.", "The values leave out spin–orbit coupling."], "values": {"mean_charges_e": {"V": 0.77, "W": -0.73, "Ge": -0.94}, "charges_of_unlike_sites_e": {"W1": -0.79, "W2": -0.69, "W3": -0.74}, "mean_basin_volumes_Å3": {"V": 10.2, "W": 18.7, "Ge": 17.4}}, "structure": {"cell": {"a": 4.318, "b": 6.122, "c": 13.018}, "sites": [["V", "4g", 0, 0.2434, 0], ["V", "8l", 0, 0.2519, 0.3322], ["W", "2b", 0, 0.5, 0.5], ["W", "4i", 0, 0, 0.1683], ["W", "4j", 0.5, 0, 0.3383], ["Ge", "2c", 0.5, 0.5, 0]], "relaxed_in": "r²SCAN", "starting_structure": "a calculated one from the Alexandria database"}, "ground_state": {"method": "r²SCAN", "program": "our DFT code", "energy_above_hull_meV_per_atom": 72, "magnetic_order": "none"}, "run_times": {"this_property": ["Our DFT code, r²SCAN single point with Bader charges (12 atoms, 540 k-points): 17 s on 16 vCPUs (Intel Xeon)."]}}